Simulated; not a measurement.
{"formula": "TlBe2VF8", "space_group": "R-3", "property": "relaxed structure and formation energy", "method": {"name": "r²SCAN+U (U = 1 eV on V)", "program": "our DFT code", "known_error": "On oxides and halides with a U in our tests, it missed measured formation enthalpies by 0.03 eV per atom and volumes by 1% on average. Its competing phases and elements may have used any of our builds. Put on one zero, their energies agreed within 0.13 meV per atom in nine of ten, but about one magnetic run in fifty ended in another state."}, "notes": ["A learned potential took the relaxation's first steps, and DFT finished it. No distortion of lower symmetry was looked for, except any that an order of spins or orbitals brings, so the crystal may be unstable against one.", "The values with spin–orbit coupling rest on a further run, with no atom moved and the spins started along c. All the others leave it out. In our tests on six compounds, our DFT code and VASP differed by 0.01 eV per atom on average in the coupling's effect on the formation energy.", "The hull is built from a list of measured and predicted phases of these elements, in the same method. Most of those were relaxed by a learned potential and then loosely by DFT, which in a few left the potential's cell as it was.", "The energies of the metals with a U, and of O₂, F₂ and Cl₂, each have a shift that is fitted to measured formation enthalpies.", "In our tests on fluorides of Cr and Co, the method favoured the metal's higher valence by about 0.2 eV per metal atom, which bears on the energy above the hull.", "A label such as F1 counts that element's sites, in the structure's order.", "The formation energy is relative to hcp Tl, hcp Be, V's fitted energy and F₂'s fitted energy.", "Our list of phases has no other structure of this formula, so none was compared.", "In our tests on five chlorides and bromides, the gap in r²SCAN with a U was up to 1.5 eV too narrow. We have tested no fluoride, whose gap may be several eV too narrow.", "r²SCAN+U can choose the wrong magnetic order, or give one to a crystal that really has none."], "caution": "Some of these results are doubtful; see the notes after them.", "structure": {"cell": {"a": 4.817, "c": 24.227}, "sites": [["Tl", "3a", 0, 0, 0], ["Be", "6c", 0, 0, 0.2377], ["V", "3b", 0, 0, 0.5], ["F", "6c", 0, 0, 0.2991], ["F", "18f", 0.0138, 0.3813, 0.8806]], "relaxed_in": "r²SCAN+U (U = 1 eV on V)", "before_relaxation": {"source": "a calculated one from the Alexandria database", "space_group": "R-3", "cell": {"a": 4.942, "c": 24.562}, "sites": [["Tl", "3a", 0, 0, 0], ["Be", "6c", 0, 0, 0.2378], ["V", "3b", 0, 0, 0.5], ["F", "6c", 0, 0, 0.2989], ["F", "18f", 0.0146, 0.3917, 0.8809]]}}, "values": {"formation_energy_eV_per_atom": -3.156, "energy_above_hull_meV_per_atom": 17, "band_gap_eV": 1.96, "gap_is_direct": true, "least_direct_gap_eV": 1.96, "density_g_per_cm3": 4.35, "volume_Å3_per_atom": 13.52, "magnetic_order": "ferromagnetic", "kind_of_order_is_decided_in_this_method": false, "net_moment_μB_per_formula_unit": 2.0, "formation_energy_with_spin_orbit_eV_per_atom": -3.138, "band_gap_with_spin_orbit_eV": 1.96, "dimensions_of_bonding": 3, "is_polar": false, "nearest_neighbours_Å": {"Be–F": 1.49, "V–F": 1.94, "Tl–F": 2.9}, "neighbours": {"Tl": "12 F (6 at 2.90 and 6 at 3.41 Å)", "Be": "4 F (1 at 1.49 and 3 at 1.57 Å) [BeF₄ tetrahedron]", "V": "6 F at 1.94 Å [VF₆ octahedron]", "F1": "1 Be at 1.49 Å and 3 Tl at 2.90 Å", "F2": "1 Be at 1.57 Å, 1 V at 1.94 Å and 1 Tl at 3.41 Å"}, "shortest_distances_of_other_pairs_Å": {"Be–V": 3.27, "Tl–Be": 3.62}, "lowest_mixture_of_other_formulas": [{"formula": "BeF2", "space_group": "P3_121", "share_of_atoms": 0.5, "formation_energy_eV_per_atom": -3.517, "structure_is_from": "the Materials Project"}, {"formula": "TlVF4", "space_group": "C2/c", "share_of_atoms": 0.5, "formation_energy_eV_per_atom": -2.828, "structure_is_by_analogy": true}], "energy_above_that_mixture_meV_per_atom": 17}, "notes_on_the_results": {"notes": ["The lowest orders that were compared lie within 1 meV per magnetic atom of each other, so in this method the crystal would order only below about 10 K, if at all, unless other pairs of spins couple more strongly.", "Through its 12 F, Tl shares edges with 6 Tl and 6 Be, and corners with 6 V. Through its 4 F, Be shares edges with 3 Tl, and corners with 3 V. Through its 6 F, V shares corners with 6 Tl and 6 Be.", "The magnetic order is undecided, since the lowest states are too close to rank with confidence.", "Occupations of the d shells' natural orbitals, out of 1 for each spin, with U = 1 eV on V: V, majority 0.99 × 2, 0.19 × 2, 0.11 and minority 0.17 × 2, 0.09, 0.06 × 2.", "The electrons with a U may settle in several states, and this is the lowest that a search found in this cell.", "The band gap is direct, at the zone-boundary point k = (0, 0.5, 1). Both edges of the gap belong to the majority spin. The conduction bands are as low at the zone-boundary point k = (0, 0, 1.5), to within 0.01 eV. Here k is in the reciprocal axes of the conventional cell."]}, "run_times": {"relaxation_and_ground_state": ["The learned potential PET-OMat, first guess at the structure, which DFT may not use (12 atoms): 11 s on 4 vCPUs (AMD EPYC).", "Our DFT code, r²SCAN+U single point, 8 runs (spin-polarised): from 7 s (12 atoms, 64 k-points) to 18 s (24 atoms, 16 k-points, light settings) on 4 vCPUs (Intel Xeon), summing to 86 s.", "Our DFT code, r²SCAN+U search for the lowest filling of the orbitals, 2 runs (12 atoms, spin-polarised, light settings): 6 s (25 k-points) and 19 s (16 k-points) on 4 vCPUs (Intel Xeon).", "Our DFT code, r²SCAN+U relaxation, 3 runs (spin-polarised): from 7 s (12 atoms, 64 k-points, 8 steps) to 14 s (24 atoms, 128 k-points, 2 steps) on 16 vCPUs, summing to 31 s.", "Our DFT code, r²SCAN+U single point (12 atoms, 32 k-points, light settings): 9 s on 4 vCPUs (Intel Xeon).", "Our DFT code, r²SCAN+U single point with band energies, 2 runs (12 atoms, 256 k-points, spin-polarised): 7 s (bands at 70 k-points) and 16 s (bands at 31 k-points) on 16 vCPUs.", "Our DFT code, r²SCAN+U single point with band energies (12 atoms, 32 k-points, bands at 15 k-points, spin-polarised): 11 s on 4 vCPUs (Intel Xeon).", "Our DFT code, r²SCAN+U+SOC single point with band energies (12 atoms, 32 k-points, bands at 15 k-points): 9 s on 16 vCPUs (Intel Xeon).", "Together these used 26 vCPU-minutes."]}}